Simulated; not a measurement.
{"molecule": "SiH2(NiPr2)", "what": "The cross section and rate for the ionisation of (diisopropylamido)dihydridosilicon by electrons, with its polarisability, in the gas", "formula": "C6H16NSi", "ligands": {"NiPr2": "diisopropylamido"}, "about": "Each species is calculated as one molecule in vacuum, in its lowest form found. Molecules are chosen to fill series, and some have never been made.", "series": ["The ions of MH2(NiPr2), in the gas", "The ions of Si(NiPr2)X2, in the gas", "The ions of SiH2X, in the gas", "The ions of SiHₙ(NiPr2), in the gas"], "method": {"structure": "The lowest form found of the neutral, a doublet, from starts that the learned potential OrbMol-v2 proposed. It was relaxed in ωB97X-D3(BJ), in PySCF.", "cross_section": "The binary-encounter-Bethe (BEB) model of Kim and Rudd (Phys. Rev. A 50, 3954), a formula with no fitted constant, on the binding and kinetic energies of Hartree–Fock orbitals from PySCF 2.15.1. Those are in def2-TZVP. The level with the largest share (97%) of the orbital that ωB97X-D3(BJ)'s ion lacks is moved to ωB97M-V's vertical ionisation energy, as is any that lies above that, and the others keep Hartree–Fock's energies, which are often too deep. The rates depend strongly on those levels, so they're rougher than the peak. It's the total over all the ions that a collision gives, but leaves out excitation followed by autoionisation. Orbitals of like energies are listed together. Atoms beyond Ne have that basis uncontracted, and SBKJC core potentials, after Huo and Kim (Chem. Phys. Lett. 319, 576). Ionisation from those cores is left out.", "on_G₀W₀'s_levels": "The same sum, on ωB97X-D3(BJ)'s orbitals in that basis, with their binding energies from PySCF's G₀W₀ (density-fitted, by analytic continuation), and with no level moved. Each estimates a band of the photoelectron spectrum, without spin–orbit coupling, though beyond about 20 eV a real band often breaks up into satellites. Levels that DFT puts deeper than 40 eV only keep DFT's energies, and are marked so. A level's make-up is Löwdin's, in the free atoms' orbitals. Each spin has levels of its own, which only roughly stand for the ion's multiplets.", "dipole_and_polarisability": "ωB97M-V without its VV10 term, in PySCF, with all electrons in x2c-TZVPPall and diffuse functions. The polarisability is the electronic part alone, from the dipole in small static fields."}, "checks_against_measurements": ["On 13 measured peak cross sections of main-group molecules (etchants, CO2 and halides of Si, Ga, Ge and Sn), BEB on Hartree–Fock's levels is off by a mean of 1.54 Å² (20.6%), and it misses the limits that were set beforehand (20% in values, 50% in their differences, and 85% of those with the right sign). Its mean signed error is -9.8%, and its largest is 3.71 Å². Its differences between related molecules are 38% off, and 10 of the 11 that are clearly not zero have the right sign. On those 13, BEB on G₀W₀'s levels is off by 22.7%, and misses the limits too. On 7 more (alcohols, oxides of nitrogen and C2H2), which are too few to judge, the two are off by 12.5% and 20.6%, or 16.1% and 19.5% with a rough value for SiMe4.", "The rates, and the cross sections away from the peak, aren't checked.", "On 240 measured photoelectron bands up to 20 eV, of 50 small closed-shell molecules with no metal (matched in order), G₀W₀ is off by a mean of 0.24 eV (1.6%) and at most 1.0 eV, which passes the limit of 3% that was set beforehand. On 58 measured first bands of closed shells, many with heavy atoms, G₀W₀ is off by a mean of 0.15 eV (1.3%) and at most 0.5 eV, which passes the limit of 3% that was set beforehand. Radicals' aren't checked.", "On 16 measured polarisabilities (of hydrides, halides, three metallocenes and OsO4), ωB97M-V is off by a mean of 0.31 Å³ (3.6%), which passes the limit of 6% that was set beforehand, as do its trends. It had no case like this one, so this counts as unchecked."], "vertical_ionisation_energy_eV": {"ωB97M-V": 6.71, "PBE0-D3(BJ)": 6.79, "r²SCAN-D4": 6.75, "B2GP-PLYP-D3(BJ)": 6.65, "CCSD(T)": 6.64}, "Hartree–Fock_orbitals_[binding_eV,kinetic_eV,electrons]": [[7.9, 25.4, 1, "moved to the ionisation energy"], [9.5, 41.2, 1], [10.8, 35.2, 1], [12.0, 30.8, 2], [12.6, 22.9, 1], [12.8, 33.0, 2], [13.0, 20.7, 1], [13.0, 34.0, 2], [13.7, 31.7, 4], [14.2, 29.2, 2], [14.6, 27.2, 4], [15.2, 28.2, 2], [15.6, 25.7, 2], [16.1, 27.4, 3], [16.4, 29.4, 1], [16.7, 23.6, 2], [17.6, 25.8, 2], [18.6, 26.7, 2], [21.0, 31.8, 2], [22.4, 34.3, 2], [25.4, 34.9, 4], [26.9, 39.3, 2], [28.9, 36.2, 2], [32.8, 43.7, 2], [305.6, 435.9, 12], [422.7, 601.8, 2]], "BEB_cross_section_Å²": {"8 eV": 0.259, "10 eV": 0.671, "12 eV": 1.17, "15 eV": 2.85, "20 eV": 7.56, "30 eV": 14.7, "50 eV": 20.6, "70 eV": 21.7, "100 eV": 21.1, "200 eV": 16.6, "500 eV": 9.62, "1000 eV": 5.8}, "its_peak": {"eV": 73, "Å²": 21.7}, "BEB_rate_coefficient_for_Maxwellian_electrons_m³_per_s": {"kT = 2 eV": {"value": 8.9e-16, "with_the_methods'_highest_and_lowest_ionisation_energies": [8.6e-16, 9.2e-16]}, "kT = 3 eV": {"value": 5.1e-15, "with_the_methods'_highest_and_lowest_ionisation_energies": [5e-15, 5.2e-15]}, "kT = 5 eV": {"value": 2.9e-14, "with_the_methods'_highest_and_lowest_ionisation_energies": [2.9e-14, 2.9e-14]}, "kT = 10 eV": {"value": 1.5e-13, "with_the_methods'_highest_and_lowest_ionisation_energies": [1.5e-13, 1.5e-13]}}, "on_G₀W₀'s_levels": {"G₀W₀_levels_[binding_eV,kinetic_eV,electrons,make-up]": [[7.1, 25.9, 1, "47% Si 3p, 26% N 2p"], [8.7, 40.3, 1, "60% N 2p"], [9.6, 36.1, 1, "44% N 2p, 26% Si 3p"], [11.4, 31.6, 2, "41% H 1s, 36% C 2p"], [11.9, 22.2, 1, "49% H 1s, 27% Si 3p"], [12.1, 34.2, 3, "58% C 2p, 33% H 1s"], [12.2, 20.5, 1, "53% H 1s, 28% Si 3p"], [12.3, 34.4, 1, "73% C 2p, 25% H 1s"], [12.9, 32.4, 4, "54% C 2p, 32% H 1s"], [13.3, 29.9, 2, "44% C 2p, 34% H 1s"], [13.8, 27.9, 4, "60% C 2p, 37% H 1s"], [14.3, 28.9, 2, "70% C 2p, 27% H 1s"], [14.7, 26.9, 2, "50% C 2p, 34% H 1s"], [15.0, 28.3, 4, "62% C 2p, 24% H 1s"], [15.5, 24.2, 2, "51% C 2p, 30% H 1s"], [16.2, 26.1, 2, "50% C 2p, 24% H 1s"], [17.1, 28.9, 2, "42% C 2p, 26% H 1s"], [18.9, 31.3, 2, "24% H 1s, 22% C 2p"], [20.1, 34.6, 2, "28% C 2s, 27% H 1s"], [22.5, 35.8, 4, "48% C 2s, 33% H 1s"], [23.5, 40.2, 2, "38% C 2s, 22% H 1s"], [25.1, 37.1, 2, "61% C 2s, 21% H 1s"], [27.9, 44.2, 2, "38% N 2s, 32% C 2s"], [279.7, 435.5, 12, "99% C 1s", "DFT's"], [391.8, 601.3, 2, "100% N 1s", "DFT's"]], "BEB_cross_section_Å²": {"8 eV": 0.159, "10 eV": 0.628, "12 eV": 1.28, "15 eV": 3.69, "20 eV": 9.27, "30 eV": 17.2, "50 eV": 23.3, "70 eV": 24.4, "100 eV": 23.4, "200 eV": 18.2, "500 eV": 10.5, "1000 eV": 6.32}, "its_peak": {"eV": 70, "Å²": 24.4}, "BEB_rate_coefficient_for_Maxwellian_electrons_m³_per_s": {"kT = 2 eV": 9.1e-16, "kT = 3 eV": 5.9e-15, "kT = 5 eV": 3.5e-14, "kT = 10 eV": 1.7e-13}, "agreement": "Its first level, at 7.08 eV, is 6% above ωB97M-V's vertical ionisation energy. Its peak is 12% above that on Hartree–Fock's levels, and its rate at kT = 3 eV is 15% above theirs."}, "in_ωB97M-V": {"dipole_moment_D": 1.88, "mean_polarisability_Å³": 17.5}, "atoms_in_ωB97X-D3(BJ)_Å": "Si 0.000 0.000 0.000; H -1.184 0.912 -0.052; H 1.142 0.696 0.673; C -2.653 -1.106 1.936; C -1.748 -1.943 1.028; C -2.359 -2.132 -0.364; N -0.395 -1.374 0.959; C 0.705 -2.174 1.516; C 0.545 -2.382 3.024; C 0.907 -3.496 0.768; H -2.213 -1.010 2.940; H -2.786 -0.094 1.525; H -3.649 -1.570 2.035; H -1.656 -2.943 1.481; H -3.346 -2.616 -0.295; H -1.706 -2.754 -0.994; H -2.497 -1.162 -0.869; H 1.618 -1.572 1.367; H -0.346 -2.987 3.257; H 0.448 -1.414 3.539; H 1.420 -2.909 3.436; H 0.037 -4.163 0.880; H 1.060 -3.310 -0.306; H 1.787 -4.032 1.157", "run_times": ["ωB97X-D3(BJ) relaxations of a neutral species, with its vibrations, and its single points in four functionals and with spin–orbit coupling, and its ions at that structure, its Hartree–Fock orbitals and its dipole in small fields, in PySCF (24 atoms): 1,090 s on 8 vCPUs (AMD EPYC).", "ωB97X-D3(BJ) single points of a neutral and its cation, with the neutral's Hartree–Fock orbitals and G0W0 levels, in PySCF (24 atoms): 253 s on 8 vCPUs (Intel Xeon)."]}